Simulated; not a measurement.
{"material": "amorphous La₆₅Si₃₅ oxide", "family": "amorphous high-κ oxides", "design": {"base": "La", "second": "Si", "second_percent": 35, "third": null, "third_percent": 0, "fourth": null, "fourth_percent": 0, "nitrogen": 0}, "nominal_atomic_percent": {"La": 24.3, "O": 62.62, "Si": 13.08}, "method": "One cell of this glass, which learned potentials quenched from the melt and DFT then relaxed. One cell's values scatter about the glass's. Springs kept the hot anions from pairing. So fast a quench leaves more disorder than a real glass has, and the composition may really crystallise or unmix. VASP then calculated the cells in r²SCAN+rVV10 at one k-point, without spin. A cell counts as relaxed if no force is over 0.15 eV/Å. A learned potential proposes how the ions follow a strain or a field, and directions in which it slides are pinned. That can leave one cell's modulus a fifth too high. The moduli are Voigt's averages, an upper bound. Neighbours are counted within 1.32 times the cation's usual distance to its three nearest anions, and their means are over the cations. The mean bond length averages each kind of bond's median. The formation energy is from the elements' crystals and molecules, whose runs had their own cutoff and k-meshes, with no correction. The electrons' responses are plain r²SCAN's. The spectrum is of independent electrons on a finer mesh, with the empty bands raised by HSE06's shift. Tauc's line is fitted where α is 30,000 to 200,000 per cm, and no gap is given where it ends well below the cells' lowest transitions. The index is at 633 nm, from ε∞ in a finite field, with that spectrum's dispersion.", "check_against_measurements": {"summary": "Against measurements on dense films and bulk glasses of oxides and oxynitrides, this method's mean error, and its root-mean-square error in a change, were: density 1% low and 5% (45 cases); Young's modulus 18% low and 21% (29 cases); index 1% high and 3% (34 cases); dielectric constant κ 3% low and 37% (76 cases); Tauc gap 13% low and 23% (31 cases, and 1 with no value). Over amorphous materials of all sorts, they were 1% high and 2% for 50 bond lengths, and 1% high and 13% for 53 coordination numbers. No formation energy or thermal conductivity was compared.", "properties": {"density": {"bar": "met", "least_change_taken_as_resolved": "12%"}, "Young's modulus": {"bar": "missed, with an error in a change of 21% (23% among films), against a bar of 11% and 64% for predicting no change", "least_change_taken_as_resolved": "26%"}, "refractive index": {"bar": "missed, with an error in a change of 4.1% among films, against a bar of 3.5% and 19% for predicting no change", "least_change_taken_as_resolved": "7%"}, "dielectric constant κ": {"bar": "missed, with an error in a change of 37% (45% among films), against a bar of 15% and 90% for predicting no change", "least_change_taken_as_resolved": "57%"}, "Tauc gap": {"bar": "missed, with an error in a change of 23%, against a bar of 9% and 39% for predicting no change", "least_change_taken_as_resolved": "26%"}, "mean bond length": {"bar": "missed, with an error in a change of 2.7% among films, against a bar of 2% and 22% for predicting no change", "least_change_taken_as_resolved": "4%"}, "mean coordination number": {"bar": "missed, with an error in a change of 13% (15% among films), against a bar of 10% and 69% for predicting no change", "least_change_taken_as_resolved": "17%"}}}, "atoms_in_the_cell": {"La": 24, "O": 62, "Si": 13}, "density_g_per_cm3": 5.11, "youngs_modulus_gpa": 78.539, "mean_coordination": 5.973, "mean_bond_length_angstrom": 2.301, "formation_energy_ev_per_atom": -3.53, "static_dielectric_constant": 17.296, "refractive_index": 1.877, "tauc_gap_ev": 5.925, "bulk_modulus_gpa": 74.787, "shear_modulus_gpa": 29.638, "electronic_dielectric_constant": 3.441, "hse06_gap_between_levels_at_gamma_ev": 5.345, "failures": [], "structure_from_the_learned_potential": {"cubic_cell_side_angstrom": 11.541, "positions_angstrom": {"La": [[5.562, 0.691, 1.242], [6.483, 4.283, 1.574], [0.117, 3.419, 10.864], [6.943, 5.185, 6.402], [3.869, 7.896, 7.732], [6.983, 7.414, 9.977], [4.022, 8.138, 1.401], [0.813, 5.001, 3.615], [2.347, 0.287, 10.137], [9.797, 10.195, 6.69], [5.749, 10.798, 8.99], [2.863, 3.013, 1.759], [5.087, 3.05, 9.569], [2.059, 4.924, 7.392], [5.289, 9.771, 4.382], [0.762, 8.841, 3.973], [4.959, 2.048, 4.721], [10.639, 11.01, 1.55], [10.28, 2.669, 7.614], [11.282, 7.198, 8.927], [8.337, 0.629, 4.162], [8.383, 1.362, 10.666], [9.805, 6.974, 1.572], [0.477, 1.109, 4.63]], "O": [[6.848, 1.546, 8.707], [6.886, 1.006, 6.055], [11.291, 10.069, 8.666], [8.159, 3.167, 6.901], [6.612, 7.255, 7.4], [2.515, 9.37, 5.991], [1.816, 0.392, 6.774], [6.107, 0.229, 3.569], [1.796, 7.056, 8.107], [9.297, 3.491, 9.794], [5.633, 3.109, 7.036], [9.17, 6.21, 9.431], [8.309, 5.245, 0.137], [10.023, 1.073, 5.892], [4.098, 5.551, 9.224], [6.576, 2.534, 11.532], [4.558, 0.806, 10.451], [10.257, 4.319, 2.445], [0.832, 2.747, 6.734], [10.703, 6.927, 4.01], [8.075, 2.718, 2.645], [5.121, 8.671, 9.643], [8.28, 10.819, 1.915], [5.794, 4.923, 4.283], [4.024, 6.128, 5.901], [1.728, 1.95, 0.033], [7.756, 9.187, 5.569], [3.101, 2.609, 5.862], [5.935, 9.576, 1.697], [3.24, 5.033, 3.522], [7.04, 10.764, 11.183], [4.733, 7.286, 3.535], [10.228, 11.147, 10.871], [6.973, 4.839, 9.398], [0.154, 1.201, 9.359], [3.456, 0.699, 2.396], [10.272, 1.539, 3.067], [7.779, 9.394, 8.232], [4.13, 4.245, 11.516], [10.857, 8.847, 2.009], [5.527, 9.468, 6.787], [1.231, 2.846, 3.378], [9.936, 2.296, 0.69], [10.795, 10.407, 4.578], [2.741, 10.35, 0.632], [5.127, 2.721, 2.403], [9.054, 5.795, 5.837], [8.08, 8.405, 0.556], [1.135, 11.082, 2.755], [5.306, 6.503, 0.032], [1.63, 7.149, 2.053], [2.836, 2.292, 8.506], [0.367, 4.714, 8.94], [2.737, 6.61, 11.284], [9.419, 0.447, 8.547], [1.283, 4.776, 1.0], [0.202, 5.544, 5.91], [3.216, 9.652, 3.073], [4.061, 11.47, 5.592], [0.023, 6.775, 11.424], [3.464, 10.562, 8.168], [10.642, 7.882, 6.543]], "Si": [[6.946, 2.141, 7.192], [2.233, 1.976, 7.045], [7.001, 8.772, 6.941], [8.466, 4.87, 10.076], [9.661, 2.831, 2.217], [3.009, 10.771, 6.608], [10.721, 11.415, 9.356], [1.379, 6.356, 0.665], [4.076, 5.715, 10.83], [7.388, 9.819, 0.96], [2.628, 10.885, 2.164], [4.415, 5.854, 4.311], [10.447, 6.546, 5.614]]}}, "structure_relaxed_by_dft": {"cubic_cell_side_angstrom": 11.508, "positions_angstrom": {"La": [[5.55, 0.689, 1.237], [6.46, 4.291, 1.582], [0.114, 3.405, 10.85], [6.912, 5.156, 6.383], [3.854, 7.861, 7.73], [6.975, 7.404, 9.953], [4.009, 8.139, 1.378], [0.836, 5.019, 3.587], [2.329, 0.271, 10.124], [9.76, 10.163, 6.66], [5.722, 10.761, 8.938], [2.861, 3.001, 1.763], [5.075, 3.03, 9.55], [2.054, 4.896, 7.404], [5.315, 9.715, 4.357], [0.719, 8.82, 3.975], [4.909, 1.979, 4.704], [10.631, 11.03, 1.57], [10.231, 2.688, 7.604], [11.237, 7.213, 8.909], [8.339, 0.678, 4.154], [8.364, 1.319, 10.648], [9.769, 6.968, 1.582], [0.479, 1.125, 4.633]], "O": [[6.829, 1.523, 8.691], [6.847, 0.938, 6.051], [11.265, 10.019, 8.627], [8.116, 3.126, 6.845], [6.586, 7.208, 7.402], [2.388, 9.319, 5.968], [1.775, 0.378, 6.778], [6.12, 0.209, 3.554], [1.781, 7.033, 8.117], [9.266, 3.468, 9.783], [5.591, 3.072, 7.01], [9.145, 6.194, 9.409], [8.292, 5.242, 0.157], [9.995, 1.081, 5.888], [4.081, 5.535, 9.192], [6.574, 2.509, 0.001], [4.53, 0.801, 10.425], [10.264, 4.352, 2.383], [0.811, 2.743, 6.717], [10.637, 6.899, 3.996], [8.066, 2.769, 2.659], [5.099, 8.639, 9.624], [8.248, 10.884, 1.811], [5.832, 4.951, 4.242], [4.036, 6.134, 5.861], [1.717, 1.915, 0.058], [7.735, 9.1, 5.527], [3.073, 2.569, 5.843], [5.927, 9.573, 1.662], [3.27, 5.043, 3.465], [7.01, 10.712, 11.07], [4.771, 7.293, 3.489], [10.264, 11.102, 10.852], [6.938, 4.818, 9.393], [0.164, 1.202, 9.308], [3.467, 0.709, 2.459], [10.271, 1.594, 3.073], [7.762, 9.362, 8.195], [4.12, 4.226, 11.487], [10.811, 8.859, 2.007], [5.504, 9.416, 6.756], [1.244, 2.865, 3.388], [9.906, 2.268, 0.689], [10.687, 10.414, 4.512], [2.74, 10.35, 0.662], [5.121, 2.71, 2.411], [9.065, 5.716, 5.884], [8.071, 8.392, 0.535], [1.144, 11.061, 2.801], [5.306, 6.485, 0.048], [1.606, 7.143, 2.062], [2.824, 2.295, 8.498], [0.352, 4.685, 8.919], [2.743, 6.615, 11.257], [9.385, 0.428, 8.531], [1.3, 4.766, 0.981], [0.254, 5.556, 5.873], [3.222, 9.607, 3.094], [4.007, 11.379, 5.554], [0.025, 6.779, 11.38], [3.43, 10.486, 8.134], [10.605, 7.871, 6.512]], "Si": [[6.907, 2.1, 7.164], [2.205, 1.96, 7.044], [6.981, 8.717, 6.911], [8.438, 4.853, 10.062], [9.644, 2.864, 2.201], [2.942, 10.701, 6.579], [10.706, 11.373, 9.32], [1.376, 6.356, 0.66], [4.072, 5.703, 10.802], [7.376, 9.813, 0.908], [2.639, 10.859, 2.211], [4.437, 5.864, 4.271], [10.423, 6.513, 5.603]]}}, "run_times": ["melt and quench on the learned potential PET-MAD-S 1.6 (with VASP's single points, to correct its pressure), 6 runs (99 atoms): 4,130 to 14,236 s each on 4 vCPUs (AMD EPYC, Intel Xeon).", "r²SCAN+rVV10 relaxation in VASP, 6 runs (99 atoms): 595 to 1,470 s each on 16 vCPUs (AMD EPYC, Intel Xeon).", "r²SCAN response to a field in VASP, 4 runs (99 atoms): 2,711 to 4,017 s each on 16 vCPUs (AMD EPYC).", "r²SCAN+rVV10 force constants in VASP, 4 runs (99 atoms): 881 to 1,684 s each on 16 vCPUs (AMD EPYC, Intel Xeon).", "r²SCAN+rVV10 elastic constants in VASP, 6 runs (99 atoms): 1,146 to 3,810 s each on 16 vCPUs (AMD EPYC, Intel Xeon).", "HSE06 levels in VASP, 4 runs (99 atoms): 449 to 1,712 s each on 16 vCPUs (AMD EPYC, Intel Xeon).", "r²SCAN optical spectrum in VASP, 4 runs (99 atoms): 809 to 2,318 s each on 16 vCPUs (AMD EPYC, Intel Xeon)."]}